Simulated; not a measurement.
{"material": "amorphous SiO₂/largely crystalline HfO₂ with an oxide layer of Sc, at 3.6×10¹⁴ cations/cm²", "family": "thinner and thicker dipole layers between amorphous silica and largely crystalline hafnia", "design": {"dopant": "Sc", "codopant": null, "share": 50, "cations": 4}, "added_cations_1e14_per_cm2": {"Sc": 3.63}, "method": "Learned potentials made this structure. NEP89 quenched the two films, and PET-MAD relaxed them, and then, with every mass set to 25 u, melted the middle of the stack at 5000 K, held it at 3200 K for 4.5 ps, cooled it to 1400 K in 9 ps and then to 100 K, and relaxed it. r²SCAN at 500 eV (PAW, Γ point, dipole correction) then relaxed it for up to 12 steps, towards 0.12 eV/Å. Atoms tagged 0 stayed where the potentials put them, and those tagged 2 moved as one body. The undoped stacks' and crystalline oxides' values were calculated beforehand in the DFT code, with the same PAW files. A threshold shift is the vacuum step of a blank, which is the same stack with a layer of HfO₂, less this stack's. The blank's layer has as many cations as this one. What HSE06 adds to the blank is taken from a blank with eight. No cell was tested for whether bonds still join the silica to the hafnia.", "check_against_measurements": "At this dose the method failed its check. With La, Al and Y, mean shifts from the blank were 0.165 V off, where predicting no shift gives 0.166, though the three came out in the measured order. From the stack with no layer, which wasn't the check's zero, they were 0.05 V off. The measured values were interpolated or scaled from other doses, and the other elements and quantities are unchecked at this one. Measured with Sc alone, in other stacks: −0.05 V for a whole film of its oxide, with fixed charge taken out (Adachi et al., ECS Transactions 11(4), 157, 2007).", "limits": "There is no silicon channel, gate metal or fixed charge, and the layer was put at the interface by hand. The potentials have no explicit long-range electrostatics. PET-MAD's energies favour large dipoles more than r²SCAN's do, so it probably exaggerates differences between layers. The slab's free faces can set its gap. The melt's height is fixed by an assumed volume for each oxide, which the added thickness mostly repeats.", "note": "This is one small glass. Its step scatters from glass to glass by 0.6 to 1.2 V, depending on the layer, so only the mean of many is a prediction. A state's shares are as the DFT code divides it among the atoms, and another division would give other shares.", "zero_of_the_shifts": "The blank only adds HfO₂ to HfO₂, which should shift nothing, yet its vacuum step lies 0.21 ± 0.05 V from that of the stack with no layer, for an unknown cause. So the zero of these shifts is unsure by about that much, and those from the blank were mostly more negative than the measured ones. This layer's mean shift is negative from the blank and positive from the stack with no layer, so the calculation doesn't show which way it moves a threshold.", "threshold_shift_of_all_cells_V": {"mean": -0.007, "standard_error": 0.067, "cells": 128, "mean_from_the_stack_with_no_layer": 0.206}, "r2SCAN": {"vacuum_step_hafnia_less_silica_eV": -1.327, "slab_gap_eV": 4.478, "highest_filled_state_shares": {"Si": 0.01, "O": 0.94, "Hf": 0.03, "Sc": 0.02}, "lowest_empty_state_shares": {"Si": 0.0, "O": 0.4, "Hf": 0.6, "Sc": 0.0}, "threshold_shift_V": -0.116, "largest_force_left_eV_per_angstrom": 0.095, "dopants": {"Sc": {"effective_coordination_number": 5.08, "oxygen_bond_angstrom": 2.061, "share_of_its_oxygens_on_Si": 0.37, "share_of_its_oxygens_on_Hf": 0.74}}, "Si_O_Si_bridges": 43, "oxygens_on_one_Si": 10, "O_O_bonds": 0}, "structure_from_the_learned_potentials": {"cell_angstrom": [10.5, 10.5, 27.0], "elements": "Si O O O O O O Si O Si O O Si O Si Si O O O O O O O Si O Si Si Si O Si O O Si O Si O O O Si Si O O O O O O Si Si O O O O O O Si Si O O O O O Si Si O O O O Si O Si O Si Hf O O Hf O O Hf Hf Hf O O Hf O O Hf O O O O O O Hf Hf O O Hf O O O O O O O O Hf O O Hf O O Hf Hf O O Hf O O O O O O Hf O Hf O O O Hf O O O Hf Hf Hf Hf O O O O O Hf Hf Sc O O Sc Sc O O O Sc O", "tags": "1110101010101110100110010101011000111110100101100001110011010011010000012111122211122211212122121112111211122212212212112221211112122121212122221111111111", "positions_angstrom": [[7.204, 4.065, 11.977], [2.364, 0.102, 10.476], [0.552, 5.661, 13.503], [4.388, 4.452, 5.963], [3.208, 8.473, 11.595], [7.135, 4.186, 5.896], [2.759, 2.413, 11.643], [8.097, 5.47, 6.271], [7.271, 0.203, 11.867], [2.338, 1.19, 5.707], [6.453, 1.255, 9.683], [5.652, 2.505, 7.34], [5.763, 7.644, 9.526], [7.184, 6.857, 9.559], [0.904, 5.663, 11.943], [0.326, 8.301, 8.332], [8.63, 8.577, 12.043], [5.387, 7.601, 7.94], [7.51, 8.94, 6.874], [4.535, 8.683, 15.57], [7.539, 5.318, 13.034], [2.685, 3.723, 7.675], [7.8, 0.941, 7.464], [1.107, 2.667, 11.19], [9.202, 10.196, 5.318], [6.122, 0.126, 10.786], [0.176, 9.542, 5.65], [6.008, 8.413, 14.967], [9.549, 5.746, 5.57], [3.426, 1.255, 10.659], [10.239, 6.573, 11.238], [5.148, 8.707, 5.678], [6.307, 1.23, 8.112], [0.181, 9.492, 7.264], [1.99, 9.067, 10.719], [4.574, 6.604, 13.093], [9.635, 8.376, 9.457], [4.711, 6.792, 10.412], [7.302, 5.319, 9.019], [5.132, 10.328, 5.935], [0.695, 4.194, 11.33], [1.743, 5.409, 5.735], [5.978, 4.854, 8.177], [2.434, 6.042, 11.603], [0.517, 6.892, 7.542], [3.652, 1.93, 9.225], [3.778, 6.949, 11.744], [0.481, 6.482, 5.968], [0.49, 7.967, 5.182], [2.345, 2.781, 5.249], [3.814, 0.568, 5.389], [5.885, 9.162, 10.142], [1.703, 8.435, 9.243], [0.288, 1.72, 12.142], [2.765, 4.144, 6.105], [6.256, 7.944, 6.61], [7.36, 4.452, 10.387], [6.956, 9.17, 16.143], [8.501, 5.274, 7.846], [4.751, 0.791, 11.464], [6.557, 0.323, 5.272], [7.849, 10.387, 6.203], [7.847, 9.662, 12.978], [0.618, 9.003, 11.564], [1.267, 0.123, 5.077], [1.13, 2.413, 9.564], [5.297, 0.058, 7.56], [2.272, 2.344, 8.42], [1.971, 1.234, 7.29], [5.749, 4.013, 6.786], [7.004, 6.656, 5.991], [9.835, 8.136, 11.074], [10.001, 2.12, 21.487], [4.377, 5.723, 16.052], [7.138, 3.833, 18.266], [5.542, 5.213, 14.262], [9.256, 3.594, 14.637], [3.603, 3.869, 21.914], [2.161, 7.368, 20.392], [4.752, 5.617, 21.48], [3.226, 3.937, 16.476], [1.611, 0.404, 18.206], [4.642, 7.393, 17.939], [9.999, 5.619, 21.496], [6.001, 5.618, 19.895], [6.043, 0.367, 21.862], [0.646, 2.248, 17.783], [9.255, 5.638, 16.315], [8.851, 7.37, 21.923], [10.018, 7.348, 17.998], [8.855, 0.376, 21.922], [7.093, 0.32, 18.253], [8.852, 3.868, 21.918], [4.75, 9.115, 21.486], [0.74, 9.054, 17.808], [0.751, 9.113, 19.911], [1.939, 3.895, 18.221], [0.444, 5.563, 17.779], [9.548, 9.449, 16.837], [0.794, 3.871, 21.86], [7.191, 7.294, 18.125], [3.868, 3.907, 14.439], [7.04, 1.992, 16.219], [3.279, 9.116, 20.098], [6.66, 4.595, 15.889], [6.507, 6.912, 15.202], [3.163, 7.331, 16.572], [8.53, 2.121, 20.098], [0.795, 0.369, 21.86], [7.416, 7.37, 20.389], [9.617, 1.696, 16.678], [3.603, 7.367, 21.913], [10.002, 9.119, 21.498], [5.897, 5.537, 17.606], [8.529, 9.122, 20.111], [3.275, 5.618, 20.097], [9.227, 5.642, 14.232], [0.758, 2.118, 19.905], [4.614, 4.032, 17.99], [4.49, 0.116, 17.669], [0.749, 5.622, 19.909], [3.282, 2.116, 20.104], [6.044, 3.874, 21.861], [5.81, 2.148, 17.766], [3.604, 0.366, 21.917], [5.742, 9.127, 17.873], [2.077, 9.113, 16.271], [1.854, 5.683, 16.313], [3.646, 0.797, 14.276], [7.417, 0.371, 20.394], [1.99, 7.397, 18.264], [8.528, 5.621, 20.108], [6.043, 7.364, 21.856], [8.588, 7.64, 16.563], [7.414, 3.871, 20.389], [3.132, 0.556, 16.126], [4.75, 2.118, 21.493], [8.576, 0.122, 14.081], [6.004, 2.124, 19.91], [9.916, 3.866, 17.983], [0.793, 7.37, 21.87], [6.004, 9.114, 19.904], [2.165, 3.867, 20.388], [2.166, 0.367, 20.39], [8.214, 0.401, 16.285], [5.7, 3.738, 12.608], [6.461, 9.022, 13.559], [8.424, 3.555, 16.537], [4.182, 2.364, 13.298], [4.334, 2.199, 16.422], [9.063, 7.578, 14.653], [1.873, 2.222, 16.169], [9.323, 2.01, 13.423], [8.139, 2.809, 12.185]]}, "structure_after_r2SCAN": {"cell_angstrom": [10.5, 10.5, 27.0], "elements": "Si O O O O O O Si O Si O O Si O Si Si O O O O O O O Si O Si Si Si O Si O O Si O Si O O O Si Si O O O O O O Si Si O O O O O O Si Si O O O O O Si Si O O O O Si O Si O Si Hf O O Hf O O Hf Hf Hf O O Hf O O Hf O O O O O O Hf Hf O O Hf O O O O O O O O Hf O O Hf O O Hf Hf O O Hf O O O O O O Hf O Hf O O O Hf O O O Hf Hf Hf Hf O O O O O Hf Hf Sc O O Sc Sc O O O Sc O", "tags": "1110101010101110100110010101011000111110100101100001110011010011010000012111122211122211212122121112111211122212212212112221211112122121212122221111111111", "positions_angstrom": [[7.188, 3.825, 11.851], [2.36, 0.038, 10.504], [0.548, 5.706, 13.378], [4.388, 4.452, 5.963], [3.142, 8.352, 11.595], [7.135, 4.186, 5.896], [2.748, 2.33, 11.664], [8.097, 5.47, 6.271], [7.301, 0.05, 11.778], [2.338, 1.19, 5.707], [6.447, 1.226, 9.683], [5.652, 2.505, 7.34], [5.755, 7.588, 9.515], [7.171, 6.793, 9.594], [0.887, 5.556, 11.823], [0.326, 8.301, 8.332], [8.56, 8.34, 11.911], [5.387, 7.601, 7.94], [7.51, 8.94, 6.874], [4.473, 8.477, 15.388], [7.49, 5.108, 12.868], [2.685, 3.723, 7.675], [7.8, 0.941, 7.464], [1.113, 2.54, 11.202], [9.202, 10.196, 5.318], [6.108, 0.063, 10.743], [0.176, 9.542, 5.65], [5.925, 8.156, 14.735], [9.549, 5.746, 5.57], [3.416, 1.204, 10.671], [10.24, 6.43, 11.044], [5.148, 8.707, 5.678], [6.307, 1.23, 8.112], [0.181, 9.492, 7.264], [1.953, 9.014, 10.735], [4.483, 6.454, 12.996], [9.601, 8.351, 9.4], [4.681, 6.722, 10.348], [7.31, 5.274, 9.01], [5.132, 10.328, 5.935], [0.601, 4.031, 11.427], [1.743, 5.409, 5.735], [5.978, 4.854, 8.177], [2.402, 5.892, 11.404], [0.517, 6.892, 7.542], [3.638, 1.886, 9.236], [3.708, 6.829, 11.64], [0.481, 6.482, 5.968], [0.49, 7.967, 5.182], [2.345, 2.781, 5.249], [3.814, 0.568, 5.389], [5.841, 9.108, 10.108], [1.688, 8.418, 9.242], [0.305, 1.512, 12.082], [2.765, 4.144, 6.105], [6.256, 7.944, 6.61], [7.362, 4.304, 10.295], [6.88, 8.887, 15.911], [8.501, 5.274, 7.846], [4.754, 0.707, 11.453], [6.557, 0.323, 5.272], [7.849, 10.387, 6.203], [7.805, 9.427, 12.837], [0.563, 8.878, 11.547], [1.267, 0.123, 5.077], [1.131, 2.397, 9.56], [5.297, 0.058, 7.56], [2.272, 2.344, 8.42], [1.971, 1.234, 7.29], [5.749, 4.013, 6.786], [7.004, 6.656, 5.991], [9.818, 7.998, 10.98], [9.889, 1.78, 21.182], [4.312, 5.41, 15.838], [7.035, 3.511, 17.97], [5.467, 4.98, 14.025], [9.274, 3.404, 14.407], [3.491, 3.528, 21.609], [2.048, 7.027, 20.087], [4.639, 5.276, 21.175], [3.123, 3.607, 16.13], [1.524, 0.068, 17.906], [4.519, 7.117, 17.678], [9.887, 5.279, 21.191], [5.889, 5.278, 19.59], [5.931, 0.026, 21.556], [0.578, 1.924, 17.489], [9.179, 5.369, 16.075], [8.739, 7.03, 21.618], [9.939, 7.028, 17.756], [8.742, 0.036, 21.617], [7.003, 0.002, 17.954], [8.74, 3.527, 21.612], [4.638, 8.774, 21.181], [0.662, 8.72, 17.524], [0.638, 8.772, 19.606], [1.847, 3.568, 17.918], [0.363, 5.241, 17.49], [9.456, 9.151, 16.644], [0.682, 3.53, 21.555], [7.062, 6.957, 17.854], [3.703, 3.754, 14.129], [7.005, 1.699, 15.913], [3.166, 8.776, 19.793], [6.592, 4.319, 15.629], [6.396, 6.657, 14.985], [3.074, 7.003, 16.285], [8.418, 1.78, 19.793], [0.682, 0.029, 21.555], [7.304, 7.029, 20.084], [9.586, 1.418, 16.31], [3.49, 7.027, 21.608], [9.89, 8.778, 21.192], [5.797, 5.194, 17.35], [8.417, 8.781, 19.806], [3.163, 5.277, 19.792], [9.205, 5.438, 14.006], [0.645, 1.778, 19.6], [4.518, 3.573, 17.61], [4.429, -0.054, 17.368], [0.637, 5.282, 19.604], [3.169, 1.776, 19.799], [5.932, 3.534, 21.556], [5.692, 1.8, 17.383], [3.491, 0.025, 21.612], [5.603, 8.85, 17.577], [1.991, 8.774, 15.98], [1.783, 5.338, 16.02], [3.325, 0.361, 13.918], [7.305, 0.03, 20.089], [1.896, 7.042, 17.958], [8.416, 5.28, 19.802], [5.93, 7.024, 21.551], [8.484, 7.345, 16.363], [7.302, 3.53, 20.084], [3.032, 0.18, 15.788], [4.638, 1.777, 21.188], [8.56, -0.16, 13.946], [5.892, 1.784, 19.605], [9.834, 3.54, 17.704], [0.681, 7.029, 21.565], [5.892, 8.773, 19.598], [2.053, 3.527, 20.083], [2.054, 0.026, 20.085], [8.168, 0.095, 16.058], [5.702, 3.459, 12.5], [6.378, 8.822, 13.354], [8.362, 3.279, 16.264], [4.235, 2.014, 13.429], [4.376, 1.863, 15.731], [8.922, 7.348, 14.454], [1.856, 1.888, 15.91], [9.3, 1.757, 13.296], [8.157, 2.595, 12.024]]}, "run_times": ["melt and quench of 2 cells with the learned potential PET-MAD, 64 runs (154 atoms): 1,883 to 4,346 s each on 4 vCPUs (AMD EPYC, Intel Xeon).", "r²SCAN relaxation, 128 runs (154 atoms): 101 to 874 s each on 16 vCPUs (AMD EPYC, Intel Xeon).", "HSE06 single point, 4 runs (154 atoms): 328 to 434 s each on 16 vCPUs (AMD EPYC)."]}